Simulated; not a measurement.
{"formula": "Na2Al2ZrS6", "space_group": "C2/m", "property": "refractive index and optical absorption", "method": {"name": "r²SCAN by independent particles, moved to HSE06's gap, without excitons, local fields, phonons or spin–orbit coupling", "program": "dft", "known_error": "In our tests on 54 crystals with direct gaps over 1.2 eV, it missed the refractive index measured below the gap by 3% on average, while Abbe numbers were about a quarter too high, and absorption near the edge was often only half the measured."}, "notes": ["The onsets share the error of HSE06's gap. In our tests on 150 semiconductors to which it gave 1 to 4 eV, HSE06 missed the measured gap by 0.3 eV on average, and was up to about 1 eV too narrow in ionic ones.", "The remaining notes are on the crystal's structure and ground state.", "The gap in r²SCAN is typically 20 to 30% too narrow, by our tests."], "caution": "Some of these results are doubtful; see the notes after them.", "values": {"refractive_index_at_long_wavelengths": 2.36, "electronic_permittivity": 5.58, "refractive_index_at_589_nm": 2.52, "refractive_index_at_589_nm_by_polarisation": {"perpendicular to the ab plane": 2.31, "along a": 2.61, "along b": 2.62}, "birefringence_at_long_wavelengths": 0.228, "birefringence_at_589_nm": 0.318, "abbe_number": null, "onset_of_direct_absorption_at_1_per_μm_eV": 2.79, "onset_above_band_gap_eV": 0.36, "onset_of_direct_absorption_at_10_per_μm_eV": 3.23, "direct_absorption_at_589_nm_per_μm": 0, "efficiency_of_an_ideal_solar_cell_0.5_μm_thick_by_direct_absorption_percent": 6.1}, "structure": {"cell": {"a": 6.206, "b": 10.773, "c": 7.014, "beta": 106.95}, "sites": [["Na", "4g", 0, 0.1634, 0], ["Al", "4h", 0, 0.332, 0.5], ["Zr", "2c", 0, 0, 0.5], ["S", "4i", 0.2834, 0, 0.2966], ["S", "8j", 0.2395, 0.1752, 0.7047]], "relaxed_in": "r²SCAN", "starting_structure": "a calculated one from the Alexandria database"}, "ground_state": {"method": "r²SCAN", "program": "dft", "energy_above_hull_meV_per_atom": 43, "magnetic_order": "none"}, "notes_on_the_results": {"notes": ["Every transition is moved up by 0.59 eV, which makes the least direct gap 2.77 eV, as in HSE06. The band gap in HSE06 is 2.43 eV, and without phonons nothing is absorbed between the two.", "The transition across r²SCAN's least direct gap, at Γ, is weak: its Kane energy 2|p|²/m is 0.53 eV, as a mean over polarisations. The first transition at that point whose mean Kane energy is 1 eV or more lies 0.99 eV higher.", "Some polarisation reaches 1 per μm at 2.77 eV, and at 3.19 eV all of them do, a spread of 0.42 eV. The first polarisation lies along a and the last nearly perpendicular to the ab plane, 85° apart.", "Up to 10 eV, the mean ε₂, smoothed by 0.1 eV, has 5 peaks, of which the lowest in energy and the most prominent are 5.7 at 3.9 eV, 3.4 at 5.2 eV, 8.7 at 6.6 eV and 8.8 at 8.9 eV.", "The mean index rises by 0.1616 from 656 to 486 nm, for an Abbe number of 9.4, which doesn't count, since with phonons the crystal would absorb some of that light across its indirect gap.", "Sunlight (AM1.5G) offers 7.1 mA/cm² above the band gap of 2.43 eV, of which a film 500 nm thick on a mirror, with no reflection at its front, absorbs 3.1 by direct transitions. With only the radiative loss of a perfect absorber with that gap, a film's efficiency would be 6.1%. With so indirect a gap a real film also absorbs with a phonon's help, as silicon does, and could be far more efficient."]}, "run_times": {"this_property": ["HSE06 single point with band energies (11 atoms, 45 k-points, bands at 7 k-points): 23 s on 16 vCPUs (Intel Xeon).", "r²SCAN single point with independent-particle optics (11 atoms, 100 k-points, 85 bands, k·p interpolation between the k-points): 68 s on 4 vCPUs (Intel Xeon).", "r²SCAN single point with independent-particle optics (11 atoms, 100 k-points, 1 k-point for the optics, 24 empty bands): 24 s on 4 vCPUs (Intel Xeon).", "Together these used 12 vCPU-minutes."]}}